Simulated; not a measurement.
{"formula": "DyCuAs2", "space_group": "P4/nmm", "property": "optical response and colour of a metal", "method": {"name": "r²SCAN", "program": "our DFT code", "known_error": "In our tests on 21 metals, its reflectance near 633 nm missed the measured one by 4 percentage points in the median, but by 19 to 28 in copper, TiN and AuAl₂, and in an earlier test by 38 in VN."}, "notes": ["The spectrum is that of independent particles, without local fields or spin–orbit coupling. The free electrons' damping isn't calculated, but taken as 0.1 eV. The transitions between bands are smeared by 0.1 eV, and their lifetimes, which would smooth peaks and dips, are left out.", "A reflectance is a flat surface's at normal incidence, and the colour is that of its mirror reflection in daylight. They and ε are means over polarisations. The film is free-standing and has that mean ε, and the sunlight is AM1.5G. The sphere is far smaller than the wavelength, and a value for a range is a mean over photon energy. The dip is the lowest clear local minimum from 390 to 750 nm, and its place is only rough.", "r²SCAN puts the filled d bands of Cu too high, so any transitions from them begin too low, in a true metal by some tenths of an eV. The 4f electrons of Dy are held in the core, so every transition from or to them is missing.", "The lowest plasmon is taken as the first energy at which ε₁ rises through zero with an ε₂ under 2, or under 5 if that zero is sharp. The strongest peak of energy loss can lie far higher. Over 8 eV ε₁ often grazes zero, so the plasmon can be many eV wide, and another zero could have counted. Its energy hasn't been tested against measurement.", "The remaining notes are on the crystal's structure and ground state.", "Dy is calculated as trivalent, with its 4f electrons held in the core, so their moment and levels are left out. Its PAW file is pslibrary's, regenerated with an added f projector that was set by agreement with VASP."], "values": {"unscreened_plasma_energy_of_free_electrons_eV": 5.35, "least_unscreened_plasma_energy_over_polarisations_eV": 1.26, "polarisation_of_plasmon_and_onset": "across c", "lowest_plasmon_eV": 17.23, "interband_onset_eV": null, "reflectance_percent": {"450 nm": 40, "550 nm": 43, "633 nm": 48, "650 nm": 49}, "permittivity_at_633_nm": {"ε1": 2.3, "ε2": 12}, "dip_in_reflectance": {"wavelength_nm": 480, "reflectance_percent": 38}, "interband_ε2": {"0.5 eV": 24, "0.75 eV": 20, "1 eV": 12, "1.25 eV": 11, "1.5 eV": 11, "2 eV": 12, "3 eV": 13, "5 eV": 7.8}, "colour_CIELAB": {"L*": 72, "a*": 5, "b*": 5, "C*": 7}, "sunlight_absorbed_by_an_opaque_piece_percent": 46, "daylight_through_a_10_nm_film_percent": 38, "width_of_hyperbolic_range_eV": 0.96, "absorption_of_a_small_sphere_in_water_um2_per_um3": {"400 to 700 nm": 16, "700 to 1350 nm": 6.1}, "mean_interband_ε2_from_800_to_2500_nm": 15}, "structure": {"origin_choice": 2, "cell": {"a": 3.878, "c": 9.87}, "sites": [["Dy", "2c", 0.25, 0.25, 0.2641], ["Cu", "2a", 0.75, 0.25, 0], ["As", "2b", 0.75, 0.25, 0.5], ["As", "2c", 0.25, 0.25, 0.8418]], "relaxed_in": "r²SCAN", "starting_structure": "a measured one from the Crystallography Open Database"}, "ground_state": {"method": "r²SCAN", "program": "our DFT code", "energy_above_hull_meV_per_atom": 0, "magnetic_order_without_4f_moments": "none"}, "notes_on_the_results": {"notes": ["The free electrons' plasma energy is 5.35 eV (6.5 across c and 1.3 along c). The plasmon is given for light polarised across c, where the crystal conducts best. That polarisation's ε₁ first rises through zero at 2.32 eV, but with an ε₂ of 8.6 that is too damped to count as a plasmon. The lowest zero that is sharp, or has little loss, is the plasmon at 17.23 eV.", "Up to 8 eV, the mean ε₂ of the transitions between bands has a local peak of 15 at 3.9 eV. For light polarised across c, the ε₂ of the transitions between bands is already over 1 at 0.3 eV, the lowest energy that is looked at, so no onset is given. A clear window, in which it stays under 1 just above the plasmon, is looked for only where the plasmon lies under 5 eV.", "At 633 nm, by axis, ε is −3.1 + 12i across c and 13 + 13i along c. Depending on the polarisation, it reflects 51% across c and 42% along c, a contrast of 9 points.", "Between 0.5 and 5 eV, a small sphere of it in water absorbs with its most prominent peak at 2.28 eV, where its cross-section for each volume is 19 μm² per μm³ and ε is −0.55 + 8.8i for the polarisation that absorbs most. By 5 eV that cross-section has risen further, to 62. The sphere's plasmon needs ε₁ near −3.5 and a small ε₂.", "From 0.39 eV to 1.35 eV the crystal is hyperbolic: ε₁ is negative for one polarisation and positive for another, and in both larger in size than ε₂. The loss matters least at 0.84 eV, where ε is −54 + 26i across c and 18 + 9.2i along c. Its lower end is set by the positive ε₁, and just beyond it ε is 12 + 12i along c. Its upper end is set by the negative ε₁, and just beyond it ε is −13 + 13i across c."]}, "run_times": {"this_property": ["Our DFT code, r²SCAN single point with independent-particle optics (8 atoms, 384 k-points, 54 empty bands): 17 min on 4 vCPUs (AMD EPYC)."]}}